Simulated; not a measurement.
{"formula": "Ti3O3N2", "space_group": "Cm", "property": "point defect", "of": {"defect": "Mn on Ti's site", "site": ["Ti", "2a", 0.73, 0, 0.8882]}, "method": {"name": "r²SCAN supercell at one k-point, searched from several starting structures in PBEsol, relaxed in VASP, given its energies by single points in our DFT code, corrected for its size, and set against HSE06's band edges", "program": "VASP 6.6.1 for the supercells' structures, with our DFT code for their energies, our DFT code for the band edges and the permittivity, and pydefect 0.10.1 for the correction", "known_error": "Twenty-nine levels of Ti to Cu, nearly all in tetrahedral semiconductors, were 0.2 eV from measured ones on average, but both in gaps of over 3.5 eV were 0.8 too high; formation energies were 0.5 eV off for Schottky and Frenkel pairs, nearly all in halides, and a like calculation of neutral oxygen vacancies was 0.8 eV off. All those tests but the oxygen vacancies' had VASP's energies for the supercells, and not our DFT code's. The cells weren't relaxed again in our DFT code, which would usually change the energies only slightly. A capture's relaxation and emission peak are more sensitive to that."}, "notes": ["Where Mn has a partly filled d or f shell, its levels are less sure, since r²SCAN misplaces such a shell.", "Only the nearest neighbours are listed, so longer bonds may be left out. In such a compound of Ti, HSE06's gap may be too wide as well as too narrow, and the levels' depths err with it. The edges' error also passes into the formation energies of charged states, and of those with a shallow or localised carrier.", "The remaining notes are on the crystal's structure and ground state.", "The gap in r²SCAN is typically 20 to 30% too narrow, by our tests."], "caution": "Some of these results are doubtful; see the notes after them.", "structure": {"cell": {"a": 9.812, "b": 3.777, "c": 9.899, "beta": 90.57}, "sites": [["Ti", "2a", 0, 0, 0], ["Ti", "2a", 0.0079, 0, 0.3932], ["Ti", "2a", 0.0652, 0, 0.6951], ["Ti", "2a", 0.675, 0, 0.1936], ["Ti", "2a", 0.7204, 0, 0.4966], ["Ti", "2a", 0.73, 0, 0.8882], ["O", "2a", 0.1121, 0, 0.1842], ["O", "2a", 0.5503, 0, 0.0184], ["O", "2a", 0.6155, 0, 0.6898], ["O", "2a", 0.8186, 0, 0.3256], ["O", "2a", 0.909, 0, 0.8215], ["O", "2a", 0.9099, 0, 0.559], ["N", "2a", 0.1694, 0, 0.8663], ["N", "2a", 0.1708, 0, 0.5209], ["N", "2a", 0.5591, 0, 0.3649], ["N", "2a", 0.8192, 0, 0.0599]], "relaxed_in": "r²SCAN", "starting_structure": "a calculated one from the Alexandria database"}, "values": {"host_band_gap_eV": 2.98, "stable_charges": [3, 1, 0, -1], "further_charges_may_be_stable": true, "transition_levels": [{"charges": "+3/+1", "above_valence_band_eV": 0.76, "below_conduction_band_eV": 2.22}, {"charges": "+1/0", "above_valence_band_eV": 1.21, "below_conduction_band_eV": 1.76}, {"charges": "0/-1", "above_valence_band_eV": 2.23, "below_conduction_band_eV": 0.74}], "formation_energy_with_fermi_level_at_valence_band_top_eV": {"+3": -1.71, "+2": -0.86, "+1": -0.19, "0": 1.02, "-1": 3.25}, "formation_energy_with_fermi_level_in_mid_gap_eV": 1.02, "growth_for_these_energies": {"chemical_potentials_from_elements_at_0_K_eV": {"Mn": -1.18, "Ti": -3.98}, "in_equilibrium_with": ["the phases into which the crystal would decompose, in its place", "solid Ti₈N₉ from our own calculations", "solid MnN from the Materials Project"]}, "unpaired_electrons": {"+3": 0, "+1": 2, "0": 3, "-1": 4}, "capture_of_a_carrier": {"charge_before": 1, "captures": "electron", "zero_phonon_line_eV": 1.76, "relaxation_energy_eV": 0.77, "mean_phonon_energy_meV": 63, "huang_rhys_factor": 12.3, "classical_barrier_to_nonradiative_capture_eV": 0.32, "emission_peak_if_radiative_eV": 0.99, "emission_width_at_300_K_eV": 0.57}}, "ground_state": {"method": "r²SCAN", "program": "our DFT code", "energy_above_hull_meV_per_atom": 36, "magnetic_order": "none"}, "notes_on_the_results": {"notes": ["Charges from +3 to −1 were calculated, in a supercell of 80 atoms whose images lie 9.8 Å apart. There, at one mean-value k-point, away from Γ, VASP relaxed 29 defect structures with PBEsol, and then, with r²SCAN, the best at each charge that the defect held. A relaxation stops, often at its first step in the second functional, once it is predicted to gain under 4 meV more in the first or 8 meV in the second, and that gain is counted. One that runs out of steps may have up to 50 meV left. The size correction (after Kumagai and Oba) uses a static permittivity of 26 to 57 by axis. Of three sites it is on the one that is lowest at a charge of +3, by 1.91 and 2.44 eV in PBEsol. Its other charges were started only there, and on another site its levels may differ. Of the six sites that Ti has, only three were calculated.", "Aligned by the mean electrostatic potential, HSE06's valence-band top lies 0.41 eV below r²SCAN's, and its conduction-band bottom 0.51 eV above r²SCAN's, whose gap is 2.06 eV with the supercell's settings. Unless it is said below, a deep level stays put while those edges move, so its depth changes by that edge's shift.", "The formation energies and levels are from single points in our DFT code with r²SCAN, at the same k-point, on the structures that VASP relaxed: the perfect cell's and the defect's at charges of +3, +2, +1, 0 and −1. The elements' energies are our DFT code's too, as the chemical potentials are. The structures, the spins, the orbitals that decide which states count and the relaxation that follows a capture are VASP's. So are r²SCAN's own gap and band edges above.", "The level (+3/+1) takes more than one electron at once, but there the charge +2 lies 0.09 eV higher, so near that a negative U isn't shown.", "At a charge of +3, it has 3 N at 1.63 to 1.70 Å and 1 O at 1.73 Å, where Ti had 3 O at 1.88 to 2.25 Å and 3 N at 1.90 to 1.99 Å (of which 2 O are now 2.71 to 2.86 Å away), and lies 0.3 Å off the site. At a charge of +1, with two unpaired electrons and 83% of the atoms' spin on one Mn, it has 3 N at 1.69 to 1.90 Å and 2 O at 1.89 to 2.05 Å, where Ti had 3 O at 1.88 to 2.25 Å and 3 N at 1.90 to 1.99 Å (of which 1 O is now 2.56 Å away). At a charge of 0, with three unpaired electrons and 89% of the atoms' spin on one Mn, it has 3 N at 1.84 to 1.95 Å and 3 O at 1.89 to 2.24 Å, where Ti had 3 O at 1.88 to 2.25 Å and 3 N at 1.90 to 1.99 Å. At a charge of −1, with four unpaired electrons and 85% of the atoms' spin on one Mn, it has 3 N at 1.87 to 2.05 Å and 3 O at 1.90 to 2.36 Å, where Ti had 3 O at 1.88 to 2.25 Å and 3 N at 1.90 to 1.99 Å.", "By these energies the crystal can't form from N₂ and O₂ at 1000 K and 1 bar (−1.03 eV for N and −1.10 eV for O), so, of the growths that its competing phases allow, the one that needs the least of those gases is taken, whether or not it is the best. These energies put the crystal 36 meV per atom above its competing phases of other formulas, so it is taken as level with them, which narrows the chemical potentials' range or fixes them.", "At a charge of +1 the defect can capture an electron from the conduction-band bottom, which frees 1.76 eV. The atoms then move, by 2.2 amu^½ Å in mass-weighted distance, and give 0.77 eV to phonons, so the emission peaks at 0.99 eV. Of that relaxation, 0.18 eV is the correction for the cell's size, mostly for the ions' polarisation beyond it. The motion and its forces are only those within the cell. By the forces that set off that motion, the phonons' mean energy is 63 meV, and so the Huang–Rhys factor is 12. That makes the band 0.52 eV wide at half its height in the cold, and 0.57 eV at 300 K. The two states' parabolas cross 0.32 eV up, which is the classical barrier to capture without light. Any error in HSE06's gap passes into these energies. Stiff modes rule the phonons' mean energy, so the Huang–Rhys factor is a lower bound. This isn't the light of a transition within Mn's own d or f shells, which wasn't calculated. In our tests in GaN, this method's emission peaks were 0.15 to 0.9 eV too low.", "With the Fermi level less than 0.57 eV above the valence-band top its energy is below zero, so it would form until it had pushed the Fermi level back.", "The remaining notes are on the crystal's structure and ground state.", "Another structure of this formula, one from the Materials Project in space group Cm too but with its atoms arranged differently, lies 26 meV per atom below the crystal."]}, "run_times": {"this_property": ["Our DFT code, r²SCAN single point (16 atoms, 48 k-points): 12 s on 4 vCPUs (AMD EPYC).", "Our DFT code, HSE06 single point with band energies (16 atoms, 60 k-points, bands at 4 k-points): 2.1 min on 16 vCPUs (AMD EPYC).", "Our DFT code, r²SCAN single point with band energies (16 atoms, 108 k-points, bands at 4 k-points): 21 s on 4 vCPUs (AMD EPYC).", "Our DFT code, r²SCAN DFPT Γ-point phonons, permittivity and Born charges with their ground state (16 atoms, 80 k-points, further k-points of its own for the field's response): 61 s on 16 vCPUs (AMD EPYC).", "pydefect, finite-size charge corrections, 30 runs: 2 to 3 s each on 4 vCPUs, summing to 64 s.", "Our DFT code, r²SCAN single point, 6 runs (80 atoms, 1 k-point): from 24 s to 3.0 min (spin-polarised, charged cell) on 4 vCPUs (Intel Xeon), summing to 13 min.", "Its runs, timed or not, include those on the perfect crystal, and any on an element, but not those behind its hull of competing phases."]}}